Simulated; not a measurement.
{"formula": "KAlSiO4", "space_group": "P31c", "property": "dielectric response", "method": {"name": "r²SCAN perturbation theory, at 0 K", "program": "dft", "known_error": "In our tests against measurements, in r²SCAN, electronic permittivities of main-group and closed-shell compounds were typically 4% too high (65 crystals)."}, "notes": ["The indices and the reflectance, at normal incidence, hold well below the gap and above the vibrations, and the polarisability is by Clausius and Mossotti's relation. A single permittivity is a mean over directions, and the single index and the reflectance follow from the mean electronic permittivity. The principal indices are listed lowest first, and the birefringence is their spread.", "Tensors have x along a and y in the plane of a and b, and a Born tensor is that of the atom at its site's listed position, with a row for each direction of the field. An element's sites are numbered in the structure's order.", "The listed frequencies are harmonic, at Γ and transverse, with each degenerate set given once. Stability away from Γ wasn't calculated.", "The remaining notes are on the crystal's structure and ground state.", "The gap in r²SCAN is typically 20 to 30% too narrow, by our tests."], "caution": "Some of these results are doubtful; see the notes after them.", "structure": {"cell": {"a": 5.147, "c": 8.774}, "sites": [["K", "2a", 0, 0, 0], ["Al", "2b", "1/3", "2/3", 0.1929], ["Si", "2b", "1/3", "2/3", 0.8107], ["O", "2b", "1/3", "2/3", 0.9951], ["O", "6c", 0.0149, 0.3909, 0.7526]], "relaxed_in": "r²SCAN", "starting_structure": "a measured one from the Crystallography Open Database"}, "values": {"static_permittivity": null, "electronic_permittivity": 2.36, "ionic_permittivity": null, "refractive_index": 1.54, "principal_refractive_indices": [1.534, 1.537, 1.537], "birefringence": 0.003, "reflectance_below_the_gap": 0.045, "electronic_polarisability_Å3_per_formula_unit": 7.49, "static_permittivity_tensor": null, "electronic_permittivity_tensor": [[2.36, 0, 0], [0, 2.36, 0], [0, 0, 2.35]], "born_charges_e": [{"site": "K", "mean": 1.17, "tensor": [[1.15, -0.01, 0], [0.01, 1.15, 0], [0, 0, 1.23]]}, {"site": "Al", "mean": 2.68, "tensor": [[2.68, 0.18, 0], [-0.18, 2.68, 0], [0, 0, 2.68]]}, {"site": "Si", "mean": 3.07, "tensor": [[3.07, 0.16, 0], [-0.16, 3.07, 0], [0, 0, 3.07]]}, {"site": "O1", "mean": -1.78, "tensor": [[-1.25, -0.04, 0], [0.04, -1.25, 0], [0, 0, -2.84]]}, {"site": "O2", "mean": -1.71, "tensor": [[-2.05, -0.49, -0.34], [-0.5, -1.71, -0.24], [-0.4, -0.27, -1.38]]}], "infrared_active_frequencies_cm-1": [18, 74, 114, 116, 134, 241, 313, 346, 376, 431, 441, 456, 648, 689, 691, 968, 985, 986, 1041], "permittivity_that_each_adds": null, "other_optical_frequencies_cm-1": [138, 276, 333, 446, 624, 1020, 1119], "highest_polar_longitudinal_frequency_cm-1": 1130}, "measured": ["Measured on KAlSiO4 (kaliophilite): refractive index 1.532 (at 589 nm).", "Measured on KAlSiO4 (kaliophilite): refractive index 1.532 (at 589 nm, single tabulated index).", "Measured on KAlSiO4 (kaliophilite): size of the birefringence 0.005 (single crystal, at 589 nm).", "Measured on KAlSiO4 (kalsilite, P63): size of the birefringence 0.005 (at 589 nm)."], "ground_state": {"method": "r²SCAN", "program": "dft", "energy_above_hull_meV_per_atom": 0, "magnetic_order": "none"}, "notes_on_the_results": {"notes": ["The static permittivity is too unsure to count as a result. A polar vibration, at 18 cm⁻¹, is too near zero to tell whether the crystal would distort, since for such a vibration a real frequency under 32 cm⁻¹ can't be told from an imaginary one. As calculated, the static permittivity would be 6.80 in the plane of a and b and 6.39 along c, with a mean of 6.66. The polar vibrations' mean frequency, weighted by what each adds and taken over inverse squares, is only roughly 39 cm⁻¹.", "The lowest optical vibration's kinetic energy is 99% O, and the highest one's 75% O and 22% Si.", "The stiffness against its softest strain is too small, or too uncertain, to tell whether the structure is mechanically stable."]}, "run_times": {"this_property": ["r²SCAN DFPT Γ-point phonons, permittivity and Born charges with their ground state (14 atoms, 48 k-points, further k-points of its own for the field's response): 20 s on 16 vCPUs (AMD EPYC)."]}}